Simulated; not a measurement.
{"formula": "LaYTe3", "space_group": "Pnma", "property": "band gap", "method": {"name": "HSE06, without phonons or spin–orbit coupling, but for the values that name the coupling", "program": "dft", "known_error": "In our tests on 27 semiconductors to which it gave under 1 eV, HSE06 missed the measured gap by 0.2 eV on average."}, "notes": ["HSE06's band edges were sought on its k-mesh, at points where the ground state's bands lie at or near their edges, and where its own levels pointed to a narrower gap. So a place that symmetry doesn't fix is usually taken from those bands, and is only rough.", "The change that spin–orbit coupling makes to the gap is from HSE06 made self-consistent with it.", "In our tests on 16 gaps under 4 eV, HSE06 with the coupling was 0.2 eV narrower than measured on average, and it can be 1 eV narrower in an ionic crystal.", "Coordinates of k are in the reciprocal axes of the conventional cell.", "The remaining notes are on the crystal's structure and ground state.", "The ground state's band edges weren't searched for again with spin–orbit coupling, so its gap with that may be too wide. The ground state's two gaps alone don't show whether spin–orbit coupling has inverted the bands."], "values": {"band_gap_eV": 0.61, "gap_type": "indirect", "valence_top_at": "near k = (0.43, 0, 0)", "conduction_bottom_at": "Γ", "least_direct_gap_eV": 0.69, "least_direct_gap_at": "Γ", "band_gap_with_spin_orbit_eV": 0.4, "gap_type_with_spin_orbit": "direct, or nearly so", "least_direct_gap_with_spin_orbit_eV": 0.4}, "structure": {"cell": {"a": 8.329, "b": 4.468, "c": 17.346}, "sites": [["La", "4c", 0.1356, 0.25, 0.1998], ["Y", "4c", 0.2711, 0.25, 0.9575], ["Te", "4c", 0.0066, 0.25, 0.3947], ["Te", "4c", 0.1555, 0.25, 0.7848], ["Te", "4c", 0.378, 0.25, 0.5614]], "relaxed_in": "r²SCAN+rVV10", "starting_structure": "a calculated one from the Alexandria database"}, "ground_state": {"method": "r²SCAN+rVV10", "program": "dft", "energy_above_hull_meV_per_atom": 12, "band_gap_eV": 0.38, "band_gap_with_spin_orbit_eV": 0.22, "magnetic_order": "none"}, "notes_on_the_results": {"notes": ["The remaining notes are on the crystal's structure and ground state.", "Another structure of this formula, one from Alexandria in space group Cmcm, lies 7 meV per atom below the crystal."]}, "run_times": {"this_property": ["HSE06 single point with band energies, 2 runs (20 atoms): 36 s (20 k-points, bands at 3 k-points) and 40 s (18 k-points, bands at 4 k-points) on 32 vCPUs (AMD EPYC).", "HSE06 single point with band energies (20 atoms, 8 k-points, bands at 3 k-points): 33 s on 16 vCPUs (AMD EPYC).", "HSE06+SOC single point with band energies, 2 runs (20 atoms, 18 k-points): 3.8 min (bands at 1 k-point) and 5.4 min (bands at 5 k-points) on 32 vCPUs (AMD EPYC).", "Together these used 5.7 vCPU-hours."]}}